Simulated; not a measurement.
{"formula": "Hf7ZrO16", "space_group": "P-1", "property": "point defect", "of": {"defect": "Zr on Hf's site", "site": ["Hf", "2i", 0.3331, 0.091, 0.9659]}, "method": {"name": "r²SCAN supercell at one k-point, searched from several starting structures in PBEsol, relaxed in VASP, given its energies by single points in our DFT code, corrected for its size, and set against HSE06's band edges", "program": "VASP 6.6.1 for the supercells' structures, with our DFT code for their energies, our DFT code for the band edges and the permittivity, and pydefect 0.10.1 for the correction", "known_error": "This sort of defect wasn't checked systematically, but donors' levels deeper than 0.1 eV were 0.4 eV from measured ones on average, and anion vacancies' 0.6 eV; formation energies were 0.5 eV off for Schottky and Frenkel pairs, nearly all in halides, and a like calculation of neutral oxygen vacancies was 0.8 eV off. All those tests but the oxygen vacancies' had VASP's energies for the supercells, and not our DFT code's. The cells weren't relaxed again in our DFT code, which would usually change the energies only slightly."}, "notes": ["Where Zr has a partly filled d or f shell, its levels are less sure, since r²SCAN misplaces such a shell.", "O₂ is taken as no richer than at 1000 K and 1 bar, and all else is at 0 K.", "An electron that might trap itself beside it wasn't sought. This Zr has no valence electron left to give once the defect's charge is 0, so at +2 the further holes are on the host's atoms. Only the nearest neighbours are listed, so longer bonds may be left out. HSE06 often makes so wide a gap too narrow, by a few tenths of an eV or, in the widest, by over 2 eV, so levels may lie further from one edge or both than is given, and one just inside the true gap may be missed. The edges' error also passes into the formation energies of charged states, and of those with a shallow or localised carrier.", "The remaining notes are on the crystal's structure and ground state.", "The gap in r²SCAN is typically 20 to 30% too narrow, by our tests."], "caution": "Some of these results are doubtful; see the notes after them.", "structure": {"cell": {"a": 8.501, "b": 8.502, "c": 9.49, "alpha": 110.88, "beta": 108.04, "gamma": 104.81}, "sites": [["Hf", "2i", 0.1248, 0.1172, 0.284], ["Hf", "2i", 0.1249, 0.6171, 0.784], ["Hf", "2i", 0.1667, 0.4087, 0.0337], ["Hf", "2i", 0.166, 0.9085, 0.5341], ["Hf", "2i", 0.3331, 0.091, 0.9659], ["Hf", "2i", 0.3327, 0.59, 0.4655], ["Hf", "2i", 0.375, 0.3833, 0.7161], ["Zr", "2i", 0.3758, 0.8832, 0.2169], ["O", "2i", 0.0886, 0.1317, 0.887], ["O", "2i", 0.0887, 0.6315, 0.387], ["O", "2i", 0.1094, 0.6458, 0.0139], ["O", "2i", 0.1103, 0.1475, 0.5154], ["O", "2i", 0.1317, 0.345, 0.2349], ["O", "2i", 0.1318, 0.8452, 0.7348], ["O", "2i", 0.2442, 0.9525, 0.3635], ["O", "2i", 0.2447, 0.4518, 0.8629], ["O", "2i", 0.2551, 0.0494, 0.1371], ["O", "2i", 0.2552, 0.5479, 0.637], ["O", "2i", 0.3667, 0.1546, 0.7648], ["O", "2i", 0.3678, 0.6529, 0.2649], ["O", "2i", 0.3896, 0.3528, 0.4847], ["O", "2i", 0.3895, 0.8528, 0.9837], ["O", "2i", 0.4098, 0.8668, 0.612], ["O", "2i", 0.4113, 0.368, 0.1122]], "relaxed_in": "r²SCAN", "starting_structure": "an ordered model of a disordered alloy, made by putting other elements into a structure from the Materials Project or the Crystallography Open Database and relaxing it with the learned potential PET-OMat"}, "values": {"host_band_gap_eV": 5.58, "stable_charges": null, "transition_levels": null, "formation_energy_with_fermi_level_at_valence_band_top_eV": {"0": 0.01}, "formation_energy_with_fermi_level_in_mid_gap_eV": 0.01, "growth_for_these_energies": {"favours_the_defect": "most", "chemical_potentials_from_elements_at_0_K_eV": {"Zr": -9.03, "Hf": -9.21}, "in_equilibrium_with": ["solid HfO₂ from the Materials Project", "solid ZrO₂ from the Materials Project"]}}, "ground_state": {"method": "r²SCAN", "program": "our DFT code", "energy_above_hull_meV_per_atom": 0, "magnetic_order": "none"}, "notes_on_the_results": {"notes": ["Charges from +2 to −2 were calculated, in a supercell of 96 atoms whose images lie 10.2 Å apart. There, at one mean-value k-point, away from Γ, VASP relaxed 18 defect structures with PBEsol, and then, with r²SCAN, the best at each charge that the defect held. A relaxation stops, often at its first step in the second functional, once it is predicted to gain under 4 meV more in the first or 8 meV in the second, and that gain is counted. One that runs out of steps may have up to 50 meV left. The size correction (after Kumagai and Oba) uses a static permittivity of 15 to 20 by axis. Of three sites it is on the one that is lowest at a charge of 0, by 0.00 and 0.00 eV in PBEsol. Its other charges were started only there, and on another site its levels may differ. Of the seven sites that Hf has, only three were calculated.", "Aligned by the mean electrostatic potential, HSE06's valence-band top lies 0.69 eV below r²SCAN's, and its conduction-band bottom 0.43 eV above r²SCAN's, whose gap is 4.46 eV with the supercell's settings. These values leave out spin–orbit coupling, which hardly changes the ground state's gap. Unless it is said below, a deep level stays put while those edges move, so its depth changes by that edge's shift.", "The formation energies and levels are from single points in our DFT code with r²SCAN, at the same k-point, on the structures that VASP relaxed: the perfect cell's and the defect's at charges of +2 and 0, and also as the trapped hole distorts it. The elements' energies are our DFT code's too, as the chemical potentials are. The structures, the spins, the orbitals that decide which states count and the relaxation that follows a capture are VASP's. So are r²SCAN's own gap and band edges above, and the energy by which the perfect crystal traps a carrier, which therefore compares only roughly with the energies here.", "The charges' crossing (+2/0) lies 0.21 eV above the valence-band top.", "At a charge of 0, it has 7 O at 2.05 to 2.27 Å, where Hf had 7 O at 2.04 to 2.25 Å. At a charge of +2, it has 7 O at 2.08 to 2.18 Å, where Hf had 7 O at 2.04 to 2.25 Å, and 2 O atoms have moved 0.7 Å off their sites, and two O have formed a bond of 1.51 Å. At a charge of +1 the defect has the localised hole. 60% of its orbital is on one O, with 20% in all on three more O nearby. The first O's 2 bonds to Hf, of 2.04 Å, lengthen by between 0.07 and 0.11 Å, and its bond to Zr, of 2.16 Å, lengthens by 0.11 Å.", "The following capture's numbers are only for information, and aren't settled, since the energy of one of its two charges isn't. At a charge of +1 the defect can capture an electron from the conduction-band bottom, which frees 5.20 eV. The atoms then move, by 2.4 amu^½ Å in mass-weighted distance, and give 0.89 eV to phonons, so the emission peaks at 4.31 eV. Of that relaxation, 0.28 eV is the correction for the cell's size, mostly for the ions' polarisation beyond it. The motion and its forces are only those within the cell. By the forces that set off that motion, the phonons' mean energy is 52 meV, and so the Huang–Rhys factor is 17. That makes the band 0.51 eV wide at half its height in the cold, and 0.58 eV at 300 K. The two states' parabolas cross 5.2 eV up, which is the classical barrier to capture without light. Any error in HSE06's gap passes into these energies.", "A hole traps itself beside it by 0.38 eV, and in the perfect crystal by 0.40 eV, both by VASP, so the defect hardly binds it, and the energy and levels at a charge of +1 aren't counted. Whether a charge more positive than 0 is stable isn't known, since that turns on an energy that this method can't give.", "These numbers aren't settled, and are only for information. With the Fermi level at the valence-band top, the formation energy came out at −0.41 eV at a charge of +2 and −0.37 eV at +1. A localised carrier's energy is from an orbital of the distorted cell without it, and moves with its band edge from r²SCAN to HSE06. Counted from the valence-band top, the runs put the level (+2/+1) at 0.03 eV and the level (+1/0) at 0.38 eV.", "With two or more holes, this defect may have a lower structure than the search found, since the atoms around it can then bond or move in more ways than were tried. So the values that this is likeliest to change aren't given, and the others are for the structures that were found."]}, "run_times": {"this_property": ["Our DFT code, r²SCAN single point, 5 runs: from 41 s to 2.1 min (both of those: 96 atoms, 1 k-point) on 4 vCPUs (Intel Xeon), summing to 5.5 min.", "Our DFT code, HSE06 single point with band energies (48 atoms, 12 k-points, bands at 3 k-points): 4.9 min on 32 vCPUs (AMD EPYC).", "Our DFT code, r²SCAN single point with band energies, 2 runs (48 atoms, 36 k-points): 65 s (bands at 4 k-points) and 2.2 min (bands at 12 k-points) on 4 vCPUs (Intel Xeon).", "Our DFT code, r²SCAN DFPT Γ-point phonons, permittivity and Born charges with their ground state (48 atoms, 3×3×3 k-mesh, further k-points of its own for the field's response): 13 s on one H100 GPU.", "pydefect, finite-size charge corrections, 21 runs: 2 to 4 s each on 4 vCPUs, summing to 55 s.", "Its runs, timed or not, include those on the perfect crystal, and any on an element, but not those behind its hull of competing phases."]}}